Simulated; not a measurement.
{"formula": "FeNi3Al4", "space_group": "P4/mmm", "property": "relaxed structure and formation energy", "method": {"name": "r²SCAN", "program": "dft", "known_error": "On magnetic metals in our tests, it missed measured formation enthalpies by 0.08 eV per atom and volumes by 2% on average. Its competing phases and elements may have used any of our builds. Put on one zero, their energies agreed within 0.13 meV per atom in nine of ten, but about one magnetic run in fifty ended in another state."}, "notes": ["A learned potential took the relaxation's first steps, and DFT finished it. No distortion of lower symmetry was looked for, except any that an order of spins or orbitals brings, so the crystal may be unstable against one.", "The hull is built from a list of measured and predicted phases of these elements, in the same method. Most of those were relaxed by a learned potential and then loosely by DFT, which in a few left the potential's cell as it was.", "In our tests the cohesive energies of 22 transition metals missed by 0.4 eV per atom on average, and a compound carries its elements' errors in proportion.", "The states at the Fermi level are averaged over about 0.1 eV.", "A label such as Ni1 counts that element's sites, in the structure's order.", "The formation energy is relative to ferromagnetic bcc Fe, ferromagnetic fcc Ni and fcc Al.", "Our list of phases has no other structure of this formula, so none was compared.", "r²SCAN puts the magnetic metals Cr, Fe and Co too low in energy beside many of their compounds, so one that has been made can seem unstable, most of all where that element is among its competing phases. In our tests, the formation energies of CoSb, Co₂P, Zr₂Co, HfCo₂, FeGe, FeSi and Cr₃Si lay about 0.1 to 0.2 eV per atom above measured ones, but those of Pt's alloys with Cr or Fe (CrPt₃, FePt, FePt₃ and Fe₃Pt) lay about as far below.", "r²SCAN can give a metal moments that are too large, or that the real one lacks, and can choose the wrong order."], "caution": "Some of these results are doubtful; see the notes after them.", "values": {"formation_energy_eV_per_atom": -0.556, "energy_above_hull_meV_per_atom": 26, "cohesive_energy_eV_per_atom": 4.68, "band_gap_eV": 0.0, "states_at_fermi_level_per_eV_per_atom": 0.41, "unenhanced_sommerfeld_coefficient_mJ_per_K2_per_mol_of_atoms": 0.97, "density_g_per_cm3": 5.89, "volume_Å3_per_atom": 11.97, "magnetic_order": "antiferromagnetic", "kind_of_order_is_decided_in_this_method": true, "net_moment_μB_per_formula_unit": 0.0, "dimensions_of_bonding": 3, "is_polar": false, "nearest_neighbours_Å": {"Ni–Al": 2.47, "Fe–Al": 2.56}, "neighbours": {"Fe": "8 Al at 2.56 Å and 4 Fe at 2.85 Å", "Ni1": "8 Al at 2.47 Å and 6 Ni (4 at 2.85 and 2 at 2.88 Å)", "Ni2": "8 Al at 2.48 Å and 5 Ni (4 at 2.85 and 1 at 2.88 Å)", "Al1": "4 Ni at 2.48 Å, 4 Fe at 2.56 Å and 5 Al (4 at 2.85 and 1 at 2.89 Å)", "Al2": "8 Ni (4 at 2.47 and 4 at 2.48 Å) and 6 Al (4 at 2.85, 1 at 2.87 and 1 at 2.89 Å)"}, "shortest_distances_of_other_pairs_Å": {"Fe–Ni": 3.02}, "lowest_mixture_of_other_formulas": [{"formula": "Ni3Al4", "space_group": "Ia-3d", "share_of_atoms": 0.438, "formation_energy_eV_per_atom": -0.654, "structure_is_from": "the Materials Project"}, {"formula": "NiAl", "space_group": "Pm-3m", "share_of_atoms": 0.375, "formation_energy_eV_per_atom": -0.676, "structure_is_from": "the Materials Project"}, {"formula": "Fe2Al", "space_group": "P-3m1", "share_of_atoms": 0.188, "formation_energy_eV_per_atom": -0.227, "structure_is_from": "Alexandria"}], "energy_above_that_mixture_meV_per_atom": 26}, "structure": {"cell": {"a": 2.849, "c": 11.797}, "sites": [["Fe", "1a", 0, 0, 0], ["Ni", "1b", 0, 0, 0.5], ["Ni", "2g", 0, 0, 0.2559], ["Al", "2h", 0.5, 0.5, 0.1333], ["Al", "2h", 0.5, 0.5, 0.3782]], "relaxed_in": "r²SCAN", "before_relaxation": {"source": "a calculated one from the Alexandria database", "space_group": "P4/mmm", "cell": {"a": 2.886, "c": 11.53}, "sites": [["Fe", "1a", 0, 0, 0], ["Ni", "1b", 0, 0, 0.5], ["Ni", "2g", 0, 0, 0.249], ["Al", "2h", 0.5, 0.5, 0.1201], ["Al", "2h", 0.5, 0.5, 0.3747]]}}, "notes_on_the_results": {"notes": ["In its magnetic order, a distortion strains the crystal by up to 1.7%, which is averaged out in the structure that is given."]}, "run_times": {"relaxation_and_ground_state": ["The learned potential PET-OMat, first guess at the structure, which DFT may not use (8 atoms): 12 s on 4 vCPUs (AMD EPYC).", "r²SCAN single point, 21 runs: from 7 s (8 atoms, 484 k-points, light settings) to 61 s (16 atoms, 242 k-points, spin-polarised, light settings) on 4 vCPUs (AMD EPYC), summing to 6.1 min.", "r²SCAN single point, 10 runs (spin-polarised): from 8 s (16 atoms, 256 k-points, light settings) to 35 s (32 atoms, 128 k-points, light settings) on 16 vCPUs (AMD EPYC), summing to 3.0 min.", "r²SCAN relaxation, 6 runs (spin-polarised): from 8 s (8 atoms, 507 k-points, 4 steps) to 19 s (8 atoms, 392 k-points, 12 steps) on 16 vCPUs (AMD EPYC), summing to 82 s.", "r²SCAN single point with band energies (16 atoms, 432 k-points, bands at 199 k-points, spin-polarised): 28 s on 16 vCPUs (AMD EPYC).", "Together these used 1.7 vCPU-hours."]}}